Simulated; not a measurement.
{"formula": "Y5Ru3", "space_group": "I4/mcm", "property": "Mössbauer parameters", "of": {"nucleus": "99Ru"}, "method": {"name": "r²SCAN", "program": "dft", "known_error": "In our tests its isomer shifts missed 11 measured ones by 0.06 mm/s on average, of a range of 1.9."}, "notes": ["The parameters are for atoms at rest. Velocities are for the γ ray of 89.4 keV. The coupling is eQVzz, for the excited level's tabulated quadrupole moment Q of +231 mb (Stone, IAEA, INDC(NDS)-0833, 2021). A site's number counts its element's sites in the structure's order.", "The isomer shift is against Ru metal, from the density at the nucleus by a straight line that is fitted to the measured shifts of 11 sites. Four of those are complex ions, which we calculated in salts of our own choice. We haven't compared this nucleus's calculated couplings with measured ones."], "caution": "The crystal's structure or ground state is in some doubt; see the notes after the results.", "structure": {"cell": {"a": 7.231, "c": 14.422}, "sites": [["Y", "4c", 0, 0, 0], ["Y", "16l", 0.1785, 0.6785, 0.1443], ["Ru", "4a", 0, 0, 0.25], ["Ru", "8h", 0.3809, 0.8809, 0]], "relaxed_in": "r²SCAN", "starting_structure": "a calculated one from the Open Quantum Materials Database"}, "values": {"sites": {"Ru1": {"isomer_shift_mm_per_s": 0.05, "quadrupole_coupling_mm_per_s": -0.49, "Vzz_1e21_V_per_m2": -6.32, "asymmetry": 0, "Vzz_axis": "along c"}, "Ru2": {"isomer_shift_mm_per_s": 0.21, "quadrupole_coupling_mm_per_s": 0.23, "Vzz_1e21_V_per_m2": 3.01, "asymmetry": 0.31, "Vzz_axis": "at right angles to c (towards a neighbouring Ru)"}}, "mean_isomer_shift_mm_per_s": 0.16}, "ground_state": {"method": "r²SCAN", "program": "dft", "energy_above_hull_meV_per_atom": 50, "magnetic_order": "none"}, "notes_on_the_results": {"notes": ["By Löwdin's projections, Ru1's d orbitals hold 7.67 electrons, and dxy + dx²−y² − (dxz + dyz)/2 − dz² is −0.02, with z along the axis of Vzz; Ru2's d orbitals hold 7.60 electrons, and dxy + dx²−y² − (dxz + dyz)/2 − dz² is +0.16, with z along the axis of Vzz. These counts move charge from anions to cations, so they compare only between sites with like neighbours, and to about 0.03 electron. A positive imbalance makes Vzz more positive, but uneven p orbitals, which aren't counted, often outweigh it.", "The remaining notes are on the crystal's structure and ground state.", "Another structure of this formula, one built by analogy with a form of Sc₅Ru₃, in space group P6_3/mcm, lies 14 meV per atom below the crystal."]}, "run_times": {"this_property": ["r²SCAN single point with electric field gradients (16 atoms, 600 k-points): 20 s on 16 vCPUs (Intel Xeon).", "r²SCAN single point with electric field gradients (16 atoms, 245 k-points): 18 s on 4 vCPUs (AMD EPYC).", "r²SCAN single point (16 atoms, 245 k-points): 25 s on 4 vCPUs (AMD EPYC).", "Together these used 8.2 vCPU-minutes."]}}